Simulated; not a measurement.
{"formula": "Ag2HgGeO4", "space_group": "Fmm2", "property": "plasma frequency and Fermi velocity", "method": {"name": "r²SCAN", "program": "The DFT code and BoltzTraP2 26.3.1", "known_error": "In our tests on 28 metals, its plasma frequencies missed the measured ones by 13% in the median and were mostly too high, most of all in the magnets Fe and FeSn, at 1.7 and 2.6 times the measured."}, "notes": ["BoltzTraP2 interpolated the bands from 724 irreducible k-points. The sums over the Fermi surface are at 300 K, without spin–orbit coupling. The plasma frequency is Drude's, unscreened. All electrons are taken to have one mean free path λ, which isn't calculated. Correlations that make electrons heavier are left out.", "The remaining notes are on the crystal's structure and ground state.", "r²SCAN puts Cu's and Ag's filled d levels too high, so such a compound's gap is typically 0.8 to 1.5 eV too narrow, and can close."], "caution": "Some of these results are doubtful; see the notes after them.", "values": {"plasma_frequency_eV": 0.47, "rms_fermi_velocity_1e5_m_per_s": 2.17, "resistivity_times_mean_free_path_1e-16_ohm_m2": 729, "lowest_plasma_frequency_eV": 0.35, "highest_plasma_frequency_eV": 0.61, "resistivity_times_mean_free_path_along_best_axis_1e-16_ohm_m2": 469, "resistivity_times_mean_free_path_along_worst_axis_1e-16_ohm_m2": null}, "structure": {"cell": {"a": 6.661, "b": 6.844, "c": 10.677}, "sites": [["Ag", "8b", 0.25, 0.25, 0], ["Hg", "4a", 0, 0, 0.2181], ["Ge", "4a", 0, 0, 0.7631], ["O", "8c", 0, 0.201, 0.658], ["O", "8d", 0.2179, 0, 0.8548]], "relaxed_in": "r²SCAN", "starting_structure": "a calculated one from the Alexandria database"}, "ground_state": {"method": "r²SCAN", "program": "dft", "energy_above_hull_meV_per_atom": 72, "magnetic_order": "none"}, "notes_on_the_results": {"notes": ["The plasma frequency is 0.61 eV along b, 0.41 along a and 0.35 along c, with a root mean square of 0.47.", "The resistivity times λ is 469 × 10⁻¹⁶ Ω m² along b, 829 along a and 1300 along c, with a harmonic mean of 729. A product of over 999 isn't given as a value, since it is only rough, and the k-mesh's noise can make it far too low.", "In this method it has few carriers, whose number rests on a slight overlap of the bands, so these figures are only rough."]}, "run_times": {"this_property": ["r²SCAN single point with band energies (8 atoms, 360 k-points, bands at 110 k-points): 30 s on 4 vCPUs (Intel Xeon).", "r²SCAN single point with band energies, 4 runs (8 atoms, 360 k-points): from 9 s (bands at 320 k-points) to 27 s (bands at 724 k-points) on 16 vCPUs (AMD EPYC), summing to 65 s.", "BoltzTraP2, band interpolation and Boltzmann transport, 3 runs (8 atoms, 3 bands): from 3 s (110 irreducible k-points) to 5 s (724 irreducible k-points) on 4 vCPUs, summing to 11 s.", "Together these used 20 vCPU-minutes."]}}